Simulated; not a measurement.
{"formula": "FeCr2S4", "space_group": "Fd-3m", "property": "the elastic constants, and the bulk, shear and Young's moduli, in a hybrid", "method": {"name": "small strains in a hybrid, starting from the crystal as relaxed in r²SCAN0", "program": "dft", "run_in": "r²SCAN0", "as_run": ["The DFT code strained the relaxed crystal in r²SCAN0. Its stresses aren't corrected for its coarse k-mesh, since we make no such correction for a magnetic insulator."], "in_general": "The crystal is strained slightly along each independent direction, in the hybrid that relaxed it and its own magnetic order. Each cell's atoms are relaxed on a coarse k-mesh, and r²SCAN's change of stress on a fine one corrects for that, except in a magnetic or correlated insulator, or where a strain nearly closes r²SCAN's gap. The moduli are Hill's means at 0 K. The DFT code relaxes the crystal and each strained cell's atoms, and gives the stresses. Our own scripts combine them and fit the constants."}, "notes": ["The DFT code strained the relaxed crystal in r²SCAN0. Its stresses aren't corrected for its coarse k-mesh, since we make no such correction for a magnetic insulator."], "structure": {"origin_choice": 2, "cell": {"a": 10.057}, "sites": [["Fe", "8a", 0.125, 0.125, 0.125], ["Cr", "16d", 0.5, 0.5, 0.5], ["S", "32e", 0.2606, 0.2606, 0.2606]], "relaxed_in": "r²SCAN0", "starting_structure": "a measured one from the Crystallography Open Database"}, "values": {"bulk_modulus_in_GPa": 95, "shear_modulus_in_GPa": 42, "Young's_modulus_in_GPa": 110}, "notes_on_the_results": {"notes": ["Elastic constants in GPa (atoms relaxed under strains of about 1%, averaged over magnetic domains): C₁₁ = 135, C₁₂ = 75.4, C₄₄ = 52.9.", "A polycrystal, by Hill's mean: bulk modulus 95.3 GPa, shear modulus 42.1 GPa, Young's modulus 110 GPa, Poisson's ratio 0.31."]}, "run_times": {"this_calculation": ["r²SCAN0 relaxation in a fixed cell for the elastic constants, 5 runs (14 atoms, 3×3×3 k-mesh, spin-polarised): from 7.3 min (2 steps) to 33 min (6 steps) on 16 vCPUs, summing to 81 min."]}}